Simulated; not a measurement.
{"film": "amorphous Ga–Zn oxide (Ga:Zn = 1:2)", "defect": "two H in an oxygen vacancy", "method": "Plane-wave PAW DFT in VASP 6.6.1, with the potentials In_d, Ga_d_GW, Zn, O and H, at 450 eV, in a periodic amorphous cell of about 72 metal atoms, made self-consistent at the one k-point (¼, ¼, ¼). Each run begins with a rough one in PBEsol, which in a charged cell gives a BRMIX warning, as it starts from neutral atoms. Every run is a single point at a structure that r²SCAN relaxed in our DFT code, in a cell that a learned potential had quenched. A defect's structure is a minimum from a search about one site. It needn't be the lowest there, nor its charge the stable one. The cell has one defect for about 100 O, and a uniform background cancels any charge. Its O are matched to the perfect film's by the least movement, which also names any vacant site, and a distance from the defect is from the nearest of that site and its H. r²SCAN and LAK are meta-GGAs, and HSE06 is a screened hybrid. A quadrupole coupling, as NMR sees it, is C_Q = eQV_zz/h, where V_zz is the largest principal value in size of the electric field gradient at the nucleus, with the atoms at rest and no spin. η is that tensor's asymmetry, from 0 to 1, and near 1 the sign of C_Q means little. Q is 2.85783 for ²H, −25.58 for ¹⁷O, 772 for ¹¹⁵In, 107 for ⁷¹Ga and 122 for ⁶⁷Zn, in mb (Pyykkö, Mol. Phys. 116, 1328, 2018), the last good to 8%. The cores are frozen, so their polarisation is left out. The atoms described are any H, any hydroxyl's O, the nearest metal to any H on metal and, where electrons are trapped, the nearby metal or pair of metals whose spheres gain most s electrons in r²SCAN. Beside an H, those must also match the metals that hold the electrons in our DFT code. If that leaves no O or no metal, the most changed one is added, which is that within 4 Å whose 1s level the defect moves most, up or down. In, Ga and Zn count as bonded to O within 2.65, 2.35 and 2.5 Å, and to H within 2.45, 2.2 and 2.25, and H to O within 1.3.", "film's_making": "The film is modelled by 7 cubic, periodic and stoichiometric cells of 156 atoms, with no surface and no hydrogen of their own. A learned potential cooled each from a melt, at 30 K/ps from 1,900 to 700 K, at no pressure. Most compositions were cooled more slowly, but those like this one then tend to crystallise. 1 more of this film's cells was dropped for beginning to crystallise. r²SCAN relaxed the cells to zero pressure, though a cube keeps a shear stress of about 1 GPa, and aged them: it put a vacancy (neutral, and +2) or a proton at each O, or a hydride beside each metal atom, relaxed, undid that and relaxed again, and kept any form that was over 0.04 eV lower with no O–O or metal–metal bond. A wider search can still find lower ones. A sputtered or ALD film isn't made so, and its structure may differ.", "known_errors": "Against PySCF's r²SCAN with all electrons in 11 small molecules, the gradients at In, Ga and Zn were on average 10 to 12% too small with the usual potentials, and 2 to 4% with semicore ones, which free the next s and p shells. With either they were about 4% too small at O, and 3% too large at H. In four cells of amorphous InGaZnO₄, semicore potentials raised In's by 10%, Ga's by 9% and Zn's by 4%. No value here is corrected for that. In five defects' cells with the usual potentials, a cutoff of 600 eV or four k-points moved an element's in r²SCAN by under 1% on average. No larger cell was tried, and no second code has repeated a film.", "lab_check": "Against seven measured couplings of Zn, Ga and O in crystalline oxides and hydroxides, r²SCAN's median miss was 20%, which misses our bar of 15%, LAK's 20% and HSE06's 18%. r²SCAN's were 20 to 26% too small at three Ga, 43% at the one Zn, and up to 17% too large at three O. With semicore potentials, which we tried afterwards, its median miss was 18%. We found none at In or H, or in a film.", "series": "Quadrupole couplings: pairs of H in oxygen vacancies in amorphous Ga–Zn oxide (Ga:Zn = 1:2)", "cell": {"name": "cell 1, site 123", "atoms_with_no_defect": "Ga24 Zn48 O84", "side_Å": 12.56, "film's_density_g/cm³": 5.14}, "charge": "0", "hydrogen_is": "two H on metals", "metals_about_the_vacant_site_in_the_perfect_film": "GaZn3", "atoms_within_4_Å_of_the_defect_or_described_below,_by_their_numbers_in_this_cell,_xyz_in_Å": "the vacant site: 0.52 -1.56 0.35; H 155: 0.00 0.00 0.00; H 156: 0.10 -2.58 0.15; Ga 15: 0.96 -3.06 1.43; Zn 33: -0.64 -1.39 -0.79; Zn 59: 0.04 -0.23 1.69; O 93: -0.15 -1.91 2.57; O 84: 1.55 -4.52 0.21; O 116: 2.72 -2.27 1.51; Zn 65: -0.97 2.13 1.21; O 128: -1.83 0.53 1.88; O 94: 0.39 -1.51 -2.40; Zn 42: 1.62 -0.11 -2.28; O 77: -1.06 -4.66 -1.35; O 133: -2.54 -1.55 -0.26; O 115: 2.76 0.44 -0.76; O 86: 1.32 0.98 2.44; Ga 23: 0.74 -5.08 -1.31; O 103: -1.71 -4.41 1.63; Zn 46: 2.04 2.19 -0.23; Zn 66: 3.43 -0.76 0.52; Zn 30: -2.81 -2.94 1.07; O 152: 0.97 1.73 -2.48; O 80: 0.48 3.14 0.43; O 131: 1.01 -4.33 2.87; Zn 67: -3.33 0.17 0.72; O 150: -2.61 2.52 0.14; Zn 44: -2.12 -5.51 0.08; Ga 12: -0.80 -4.82 3.15; O 88: -2.20 1.12 -3.03; Ga 9: -0.61 1.96 -3.35; Zn 27: 0.82 -2.80 -3.73", "nuclei": [{"nucleus": "²H of atom 155", "is": "an H on metal", "neighbours_(and_how_many_O_each_metal_has)": "Zn at 1.71 Å (3 O), Zn at 1.72 Å (2 O); nearest O at 2.68 and 2.86 Å", "C_Q_MHz": {"r²SCAN": 0.042, "LAK": 0.043, "HSE06": 0.044}, "η": {"r²SCAN": 0.77, "LAK": 0.76, "HSE06": 0.77}}, {"nucleus": "²H of atom 156", "is": "an H on metal", "neighbours_(and_how_many_O_each_metal_has)": "Ga at 1.62 Å (4 O), Zn at 1.69 Å (2 O); nearest O at 2.42 and 2.52 Å", "C_Q_MHz": {"r²SCAN": 0.1, "LAK": 0.103, "HSE06": 0.103}, "η": {"r²SCAN": 0.1, "LAK": 0.1, "HSE06": 0.1}}, {"nucleus": "¹⁷O of atom 86", "is": "the most changed O within 4 Å", "neighbours_(and_how_many_O_each_metal_has)": "Zn at 1.90 Å (4 O), Zn at 1.91 Å (3 O), Zn at 1.93 Å (4 O)", "from_the_defect_Å": 2.94, "in_the_perfect_film": "Zn at 1.93 Å (4 O), Zn at 2.01 Å (4 O), Zn at 2.03 Å (4 O), Zn at 2.27 Å (4 O)", "moved_from_there_Å": 0.46, "in_the_perfect_film_in_r²SCAN": {"C_Q_MHz": 5.02, "η": 0.28}, "C_Q_MHz": {"r²SCAN": 4.77, "LAK": 4.38, "HSE06": 4.93}, "η": {"r²SCAN": 0.5, "LAK": 0.52, "HSE06": 0.49}}, {"nucleus": "⁶⁷Zn of atom 59", "is": "the nearest metal to an H on metal", "neighbours": "O at 1.91, 1.91 and 2.03 Å; H at 1.71 Å; nearest metal Zn at 2.61 Å", "from_the_defect_Å": 1.71, "in_the_perfect_film": "O at 1.93, 1.93, 1.95 and 2.01 Å; nearest metal Zn at 2.75 Å", "moved_from_there_Å": 0.27, "in_the_perfect_film_in_r²SCAN": {"C_Q_MHz": 24.8, "η": 0.28}, "C_Q_MHz": {"r²SCAN": 21.0, "LAK": 21.2, "HSE06": 21.2}, "η": {"r²SCAN": 0.42, "LAK": 0.4, "HSE06": 0.42}}, {"nucleus": "⁷¹Ga of atom 15", "is": "the nearest metal to an H on metal", "neighbours": "O at 1.92, 1.93, 1.96 and 1.99 Å; H at 1.62 Å; nearest metal Zn at 2.97 Å", "from_the_defect_Å": 1.62, "in_the_perfect_film": "O at 1.89, 1.90, 1.91, 1.96 and 2.12 Å; nearest metal Zn at 2.83 Å", "moved_from_there_Å": 0.1, "in_the_perfect_film_in_r²SCAN": {"C_Q_MHz": -23.6, "η": 0.62}, "C_Q_MHz": {"r²SCAN": 16.6, "LAK": 16.6, "HSE06": 16.9}, "η": {"r²SCAN": 0.93, "LAK": 0.95, "HSE06": 0.91}}], "other_atoms_within_4_Å": {"columns": "the atom (and its neighbours), its distance from the defect in Å, C_Q in MHz in the perfect film in r²SCAN, the same here in r²SCAN, LAK and HSE06, and η here in r²SCAN", "rows": ["Zn 33 (2 O and 2 H, was 4 O) 1.64 36.8 -18.4 -18.5 -19.5 0.57", "O 93 (Ga2Zn, was Ga2Zn2) 2.34 -2.05 5.16 4.77 5.37 0.92", "O 84 (Ga2Zn) 2.42 4.68 -4.59 -4.31 -4.77 0.67", "O 116 (GaZn3) 2.58 1.74 -2.36 -2.18 -2.53 0.57", "Zn 65 (4 O) 2.63 26.6 -26.6 -27.0 -28.0 0.80", "O 128 (Zn4) 2.68 3.07 2.98 2.86 3.08 0.77", "O 94 (Zn3) 2.76 5.02 4.79 4.35 5.00 0.48", "Zn 42 (4 O) 2.80 -24.7 -25.3 -25.5 -26.7 0.66", "O 77 (Ga2Zn, was Ga2Zn2) 2.81 -2.22 4.79 4.50 4.93 0.35", "O 133 (Zn4) 2.86 3.28 1.69 1.58 1.74 0.44", "O 115 (Zn4) 2.89 2.12 2.48 2.34 2.54 0.31", "Ga 23 (4 O) 2.96 20.9 18.4 18.4 19.2 0.73", "O 103 (GaZn2) 2.97 4.29 4.77 4.38 4.95 0.94", "Zn 46 (4 O, was 5 O) 3.00 -22.3 -22.7 -23.2 -23.7 0.95", "Zn 66 (4 O) 3.02 -35.0 -26.6 -26.8 -27.9 0.57", "Zn 30 (4 O) 3.08 23.4 37.1 37.8 37.5 0.32", "O 152 (GaZn2, was GaZn3) 3.17 3.45 3.10 2.89 3.23 0.68", "O 80 (Zn3) 3.21 3.92 2.20 2.03 2.31 0.52", "O 131 (Ga2Zn2) 3.36 4.31 3.57 3.42 3.69 0.37", "Zn 67 (4 O) 3.41 31.2 32.2 33.1 32.6 0.57", "O 150 (GaZn2) 3.63 3.77 3.74 3.53 3.88 0.51", "Zn 44 (4 O) 3.68 -16.6 10.1 10.3 10.2 0.32", "Ga 12 (4 O) 3.85 11.4 12.7 12.7 13.2 0.36", "O 88 (GaZn2) 3.91 4.42 4.38 4.08 4.55 0.59", "Ga 9 (4 O) 3.93 -25.3 30.1 30.2 31.2 0.56", "Zn 27 (4 O) 3.95 22.7 23.6 23.9 24.2 0.69"]}, "run_times": ["r²SCAN ground state, with core levels and field gradients, in VASP, 2 runs (156 to 157 atoms): 458 to 524 s each on 16 vCPUs (AMD EPYC).", "LAK ground state, with core levels and field gradients, in VASP (157 atoms): 417 s on 16 vCPUs (Intel Xeon).", "HSE06 ground state, with core levels and field gradients, in VASP (157 atoms): 3,204 s on 16 vCPUs (AMD EPYC)."]}